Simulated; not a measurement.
{"formula": "CsRb3Cd2Ge2", "space_group": "Pm", "property": "spin–orbit splittings at the band edges", "method": {"name": "r²SCAN with spin–orbit coupling", "program": "dft", "known_error": "In our tests on 11 semiconductors with no atom heavier than tellurium, r²SCAN's split-off energies were typically 5% under the measured ones (in Carrier and Wei, arXiv:cond-mat/0403409), while its gaps are usually too narrow, and its spin splittings have had only one test against measurement (Sakano et al., arXiv:1205.3005)."}, "notes": ["The bands, and so the gap, were made self-consistent with spin–orbit coupling, with no atom moved.", "Coordinates of k are in the reciprocal axes of the conventional cell."], "caution": "The crystal's structure or ground state is in some doubt; see the notes after the results.", "values": {"r²SCAN_gap_without_the_coupling_eV": 0.42, "r²SCAN_gap_with_the_coupling_eV": 0.42, "valence_top_at": "near k = (0.45, 0, −0.53)", "conduction_bottom_at": "Γ", "valence_spin_splitting_meV": 1, "valence_spin_splitting_coefficient_α_eV_Å": "under 0.05", "conduction_spin_splitting_meV": 0, "conduction_spin_splitting_coefficient_α_eV_Å": 0.14}, "structure": {"cell": {"a": 6.918, "b": 6.567, "c": 7.076, "beta": 106.6}, "sites": [["Cs", "1a", 0, 0, 0], ["Rb", "1a", 0.3407, 0, 0.6669], ["Rb", "1b", 0.0689, 0.5, 0.3781], ["Rb", "1b", 0.7264, 0.5, 0.7112], ["Cd", "2c", 0.5376, 0.25, 0.1903], ["Ge", "1a", 0.7667, 0, 0.4426], ["Ge", "1b", 0.2989, 0.5, 0.9456]], "relaxed_in": "r²SCAN", "starting_structure": "a calculated one from the Open Quantum Materials Database"}, "ground_state": {"method": "r²SCAN", "program": "dft", "energy_above_hull_meV_per_atom": 3, "magnetic_order": "none"}, "notes_on_the_results": {"notes": ["Without the coupling, neither edge is a threefold level that lies clear of the other bands, so no split-off energy is given.", "Spins at the valence edge: the band's two branches lie 1.1 meV apart. The edge lies 0.061 Å⁻¹ from the zone-boundary point k = (0.5, 0, −0.5), where time reversal makes them meet, and under 1 meV higher than the band there. Near that point they have no splitting that is linear in k, or one with a coefficient under 0.05 eV Å. The fit gives about 0.026, which is too small to be resolved here.", "Spins at the conduction edge: the band's two branches lie within 1 meV of each other. Near Γ they part by 2αk, with a linear coefficient α of 0.14 eV Å along [0 1 0] and next to nothing across it. The spins keep mostly to one axis, along [3 0 −2]. Their component along it makes up 97% of their squared length, with each direction of k weighted by its splitting squared. Rashba's pattern makes up 47% of the spins' squared length, with the same weights.", "The remaining notes are on the crystal's structure and ground state.", "In r²SCAN, a gap as narrow as this crystal's is often half the real one, or less."]}, "run_times": {"this_property": ["r²SCAN+SOC single point with band energies (8 atoms, 48 k-points, with a search for the band edges over many further k-points): 75 s on 16 vCPUs (Intel Xeon)."]}}